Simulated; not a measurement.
{"formula": "Au2SnGe", "space_group": "R-3m", "property": "Mössbauer parameters", "of": {"nucleus": "119Sn"}, "method": {"name": "r²SCAN", "program": "dft", "known_error": "In our tests its isomer shifts missed 27 measured ones by 0.12 mm/s on average, and its splittings were typically a quarter off, and too large for tin(II)."}, "notes": ["The parameters are for atoms at rest. Velocities are for the γ ray of 23.87 keV. The splitting has the sign of eQVzz, for the excited level's tabulated quadrupole moment Q of −132 mb (Stone, IAEA, INDC(NDS)-0833, 2021).", "The isomer shift is against CaSnO₃ or SnO₂, from the density at the nucleus by a straight line that is fitted to the measured shifts of 27 sites. How well it ranks similar crystals hasn't been tested.", "Spin–orbit coupling is left out, which can move the gradients at and beside Au and Sn. In our tests it moved some heavy elements' by next to nothing, and Bi's in Bi₂Se₃ by over half."], "structure": {"cell": {"a": 3.977, "c": 18.498}, "sites": [["Au", "6c", 0, 0, 0.2416], ["Sn", "3a", 0, 0, 0], ["Ge", "3b", 0, 0, 0.5]], "relaxed_in": "r²SCAN", "starting_structure": "a calculated one from the Alexandria database"}, "values": {"sites": {"Sn": {"isomer_shift_mm_per_s": 2.48, "quadrupole_splitting_mm_per_s": 0.06, "Vzz_1e21_V_per_m2": -0.7, "asymmetry": 0.04, "Vzz_axis": "at 49° to its shortest bond (to Au)"}}}, "ground_state": {"method": "r²SCAN", "program": "dft", "energy_above_hull_meV_per_atom": 96, "magnetic_order": "none"}, "notes_on_the_results": {"notes": ["By Löwdin's projections, Sn's valence shell holds 1.73 s and 2.49 p electrons, of which the p orbital along the axis of Vzz holds 0.83 electrons, and the two across it 0.83 each on average. These counts move charge from anions to cations, so they compare only between sites with like neighbours, and to about 0.03 electron. In our tests an imbalance of under 0.2 electron followed the gradient poorly. In a few test crystals an s electron was worth about +3.6 mm/s of shift, and a p electron −0.4.", "The remaining notes are on the crystal's structure and ground state.", "The crystal's relaxation began in space group C2/m with 4 atoms in the primitive cell, and ended within 0.03 Å of the higher symmetry of space group R-3m."]}, "run_times": {"this_property": ["r²SCAN single point with electric field gradients, 2 runs (4 atoms): 16 s (4,851 k-points) and 45 s (11,760 k-points) on 16 vCPUs (AMD EPYC).", "r²SCAN single point (4 atoms, 2,601 k-points): 20 s on 16 vCPUs (AMD EPYC).", "Together these used 22 vCPU-minutes."]}}